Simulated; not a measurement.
{"formula": "Tl2ReCl6", "space_group": "Fm-3m", "property": "altermagnetism and spin splitting", "method": {"name": "r²SCAN+rVV10", "program": "dft", "known_error": "Its classing of a given order agreed with a second analysis for all 137 antiferromagnets in our tests, so it is as sure as the calculated order and structure."}, "notes": ["The values leave out spin–orbit coupling.", "The remaining notes are on the crystal's structure and ground state.", "Without a U, the gap in r²SCAN+rVV10 of a compound with moments on an open d shell can be several times too narrow.", "The magnetic orders were compared without spin–orbit coupling, which is strong on Re, and can change which is lowest.", "r²SCAN+rVV10 can choose the wrong magnetic order, or give one to a crystal that really has none."], "caution": "The crystal's structure or ground state is in some doubt; see the notes after the results.", "structure": {"cell": {"a": 9.74}, "sites": [["Tl", "8c", 0.25, 0.25, 0.25], ["Re", "4a", 0, 0, 0], ["Cl", "24e", 0.2419, 0, 0]], "relaxed_in": "r²SCAN+rVV10", "starting_structure": "a calculated one, made by putting other elements into a structure from the Materials Project or the Crystallography Open Database and relaxing it with the learned potential PET-OMat"}, "values": {"is_altermagnet": false, "largest_spin_moment_within_a_sphere_μB": 1.78}, "ground_state": {"method": "r²SCAN+rVV10", "program": "dft", "energy_above_hull_meV_per_atom": 0, "magnetic_order": "antiferromagnetic"}, "notes_on_the_results": {"notes": ["In the calculated order, spins are opposed in 2/3 of the Re–Re pairs at 6.89 Å and in none at 9.74 Å. The real crystal's pattern can be another.", "It isn't an altermagnet, since a translation takes one spin's atoms to the other's, which makes the two spins' bands the same at every k-point. None of the orders that were searched is one.", "The remaining notes are on the crystal's structure and ground state.", "In its magnetic order, a distortion strains the crystal by up to 0.2%, which is averaged out in the structure that is given."]}}